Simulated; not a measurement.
{"title": "SiH₃CH₃(g) → SiH₃* + CH₃*, at the two atoms of one dimer (bare Ge and bare Ge) on otherwise H-covered Ge(001)-2×1", "sort": "dissociative adsorption", "process": "epitaxy on Ge from the vapour, or its doping, pretreatment or contamination", "equation": "SiH₃CH₃(g) → SiH₃* + CH₃*", "surface": "H-covered Ge(001)-2×1: rows of dimers, eight to a cell. Each dangling bond bears H, except at the reacting site. The site is the two atoms of one dimer (Ge and Ge), which are bare. What it costs to uncover a site isn't counted. In the equation, * marks a group on the surface.", "molecules": ["methylsilane"], "series": [{"series": "dissociative adsorption, as the reaction changes (crystal: Ge; face: (001)-2×1; cover of the other sites: H; at the two atoms of one dimer (bare Ge and bare Ge))", "what_changes": "the reaction", "here": "SiH₃CH₃(g) → SiH₃* + CH₃*"}, {"series": "dissociative adsorption, as the crystal changes (reaction: SiH₃CH₃(g) → SiH₃* + CH₃*; face: (001)-2×1; cover of the other sites: H; site: the two atoms of one dimer)", "what_changes": "the crystal", "here": "Ge, at the two atoms of one dimer (bare Ge and bare Ge)"}, {"series": "dissociative adsorption, as the face changes (reaction: SiH₃CH₃(g) → SiH₃* + CH₃*; crystal: Ge; cover of the other sites: H)", "what_changes": "the face", "here": "(001)-2×1, at the two atoms of one dimer (bare Ge and bare Ge)"}, {"series": "dissociative adsorption, as the cover of the other sites changes (reaction: SiH₃CH₃(g) → SiH₃* + CH₃*; crystal: Ge; face: (001)-2×1; at the two atoms of one dimer (bare Ge and bare Ge))", "what_changes": "the cover of the other sites", "here": "H"}, {"series": "dissociative adsorption, as the site's atoms change (reaction: SiH₃CH₃(g) → SiH₃* + CH₃*; crystal: Ge; face: (001)-2×1; cover of the other sites: H; site: the two atoms of one dimer)", "what_changes": "the site's atoms", "here": "at the two atoms of one dimer (bare Ge and bare Ge)"}], "method": {"slab": "The slab has 7 atomic layers, and was built at the bulk's r²SCAN+rVV10 lattice constants. Its lowest two layers are held, as is the underside's ending of H. The top's reconstruction and cover were chosen, and weren't tested against others. For this record DFT relaxed all but the 64 held atoms of the slab's 158 (Ge₁₁₂H₄₆), in a periodic cell of 16.00 by 16.00 Å at 90° (2.56 nm²) that is 27.5 Å high.", "dft": "Plane-wave PAW DFT in our DFT code, with a cutoff of 510 eV (around which the plane waves fade out), the single k-point (0.25, 0.25), Gaussian smearing of 0.02 eV and a dipole correction. Each gas is one molecule in a box, at the same cutoff. Structures were converged on r²SCAN+rVV10's own forces, to 0.03 eV/Å unless a doubt says otherwise, by our optimiser, in which a learned potential only chooses the next point. Each energy is then a single point with a search for lower electronic states, magnetic ones included. The values in HSE06-D3(BJ), rev-vdW-DF2 and RPBE are such single points on r²SCAN+rVV10's structures, and not those methods' own minima or saddles. RPBE has no dispersion term, so can put a state that dispersion binds, as it does a large adsorbed molecule, far too high.", "search": "Paths were searched with the potential PET-MAD (PET-MAD-S 1.6, learned from r²SCAN without spin), with D3(BJ) added. From 2 choices of reacting atoms it relaxed 102 poses with the bonds half made, tried to climb from 9 of them to saddles, and drove the bonds from 10 other starts, and found 5 paths, repeats included. 2 of the lowest paths were then tried in DFT. The record gives one that runs downhill from the gas if there is one, and otherwise the lowest, preferring those without side reactions. Each saddle has a negative curvature in DFT, and was followed down on both sides. A lower path, or another reaction altogether, may exist. Any barrier between the gas and the path's start wasn't searched for in DFT.", "clusters": "A value “on a cluster” is the slab's in HSE06-D3(BJ), plus the named method's less HSE06-D3(BJ)'s on CH18Ge9Si, which is cut from each structure around the reacting atoms, with H on its 12 cut bonds. A gas is its own cluster. Those runs are our DFT code's, all-electron and scalar-relativistic, with the functionals in x2c-TZVPPall with added diffuse functions, and with no counterpoise correction. Whatever the cluster leaves out, such as most of a molecule's binding by dispersion, stays the hybrid's. As a test of the cut, the change from r²SCAN+rVV10 to HSE06-D3(BJ) in the barrier differs by 0.05 eV between cluster and slab, or 3% of that value.", "zero_point_terms": "They are harmonic, from the vibrations of 14 atoms at and around the reacting bonds, with all the others held. Each is for r²SCAN+rVV10's own states, and needn't suit a method whose value is between others.", "warnings": "The optimiser's points go through the program's interface for dynamics, which can warn of a trajectory's energy whenever the search jumps to an unrelated structure. A real change of electronic state at a given structure shows against its single point, and is then listed as a doubt."}, "known_errors": ["This sort of step missed our check against measurements. Against 3 measured activation energies of hydrides' and HCl's sticking on Si(001) and Ge(001), with zero-point terms added and the lowest of our mechanisms for each, r²SCAN+rVV10 was off by 0.33 eV on average (98% of their mean size), and too low in each. On the same structures the error was 0.26 eV (77%) in HSE06-D3(BJ), 0.21 eV (62%) in rev-vdW-DF2, 0.19 eV (57%) in RPBE. An apparent activation energy of sticking is only a rough measure of the saddle's energy from the gas.", "In 94 random steps of this kind, a second search with two to four times the tries found a path more than 0.1 eV lower, or one with no barrier, in 6, where barriers averaged 1.0 eV. Six slower ones hadn't ended, and neither search can find a mechanism that wasn't among its routes.", "On our structures, mostly of non-metals, VASP's single points repeated 133 of r²SCAN+rVV10's barriers to 0.008 eV on average (1% of their mean size), and 159 reaction energies to 0.012 eV (1%). A finer k-mesh moved such values by under 0.01 eV on average (under 1%), and by 0.17 eV at most.", "Energies are electronic ones, extrapolated to no smearing, with no zero-point, thermal or entropy terms and no spin–orbit coupling. They hold for this slab and coverage, and the slab's size wasn't varied for this case."], "reacting_bonds": {"site_and_mechanism": "SiH₃ goes to a surface Ge atom and CH₃ to the other", "bonds_to_form": ["Si159–Ge12", "C160–Ge11"], "bonds_to_break": ["Si159–C160"]}, "outcome": "One saddle was found on the path.", "values": [{"quantity": "barrier", "definition": "The energy of the saddle less that of the adsorbed complex. The path itself starts 0.03 eV above the latter, and no barrier between those two was calculated.", "eV": {"r²SCAN+rVV10": 1.49, "HSE06-D3(BJ)": 1.55, "rev-vdW-DF2": 1.59, "RPBE": 1.56, "ωB97M-V on a cluster": 1.67}, "agreement": "The slab's 3 methods with dispersion span 0.10 eV, or 7% of r²SCAN+rVV10's value.", "zero_point_term_to_add_eV": {"r²SCAN+rVV10": -0.02}}, {"quantity": "saddle's energy from the gas", "definition": "The energy of the saddle less that of the reactants apart. It's negative where the saddle lies below the gas's level.", "eV": {"r²SCAN+rVV10": 1.0, "HSE06-D3(BJ)": 0.94, "rev-vdW-DF2": 1.15, "RPBE": 1.73, "ωB97M-V on a cluster": 1.1}, "agreement": "The slab's 3 methods with dispersion agree on the sign, and span 0.21 eV, or 21% of r²SCAN+rVV10's value. RPBE, without dispersion, has the same sign as r²SCAN+rVV10.", "zero_point_term_to_add_eV": {"r²SCAN+rVV10": -0.01}}, {"quantity": "reverse barrier", "definition": "The energy of the saddle less that of the path's end.", "eV": {"r²SCAN+rVV10": 2.57, "HSE06-D3(BJ)": 2.65, "rev-vdW-DF2": 2.37, "RPBE": 2.51, "ωB97M-V on a cluster": 2.76}, "agreement": "The slab's 3 methods with dispersion span 0.28 eV, or 11% of r²SCAN+rVV10's value.", "zero_point_term_to_add_eV": {"r²SCAN+rVV10": -0.02}}, {"quantity": "largest rise", "definition": "Each method's own largest rise from one state to a later one, between the reactants and the products, among the states that it calculated. In r²SCAN+rVV10 it's from the adsorbed complex to the saddle.", "eV": {"r²SCAN+rVV10": 1.49, "HSE06-D3(BJ)": 1.55, "rev-vdW-DF2": 1.59, "RPBE": 1.73, "ωB97M-V on a cluster": 1.67}, "agreement": "The slab's 3 methods with dispersion span 0.10 eV, or 7% of r²SCAN+rVV10's value.", "zero_point_term_to_add_eV": {"r²SCAN+rVV10": -0.02}}, {"quantity": "adsorption energy", "definition": "The energy of the adsorbed complex less that of the reactants apart. It's negative where the gas binds, before it reacts. Only places near the reacting sites were searched.", "eV": {"r²SCAN+rVV10": -0.49, "HSE06-D3(BJ)": -0.61, "rev-vdW-DF2": -0.44, "RPBE": 0.17, "ωB97M-V on a cluster": -0.57}, "agreement": "The slab's 3 methods with dispersion agree on the sign, and span 0.17 eV, or 35% of r²SCAN+rVV10's value. RPBE, without dispersion, has the opposite sign to r²SCAN+rVV10.", "zero_point_term_to_add_eV": {"r²SCAN+rVV10": 0.02}}, {"quantity": "reaction energy", "definition": "The energy of the path's end less that of the reactants apart. It's negative where the step releases energy. The product is the minimum in which this path ends, and may not be the lowest.", "eV": {"r²SCAN+rVV10": -1.57, "HSE06-D3(BJ)": -1.7, "rev-vdW-DF2": -1.21, "RPBE": -0.78, "ωB97M-V on a cluster": -1.66}, "agreement": "The slab's 3 methods with dispersion agree on the sign, and span 0.49 eV, or 31% of r²SCAN+rVV10's value. RPBE, without dispersion, has the same sign as r²SCAN+rVV10.", "zero_point_term_to_add_eV": {"r²SCAN+rVV10": 0.02}}], "rate_constants": {"about": "log₁₀ of rates in s⁻¹ over one saddle at one site, by harmonic transition-state theory. Each takes its method's energies, and r²SCAN+rVV10's quantum vibrations of the atoms that the zero-point terms cover, with those under 50 cm⁻¹ raised to that. The spread is that of the methods with dispersion. It isn't the whole error, since tunnelling, other paths, anharmonic motion and the other atoms' entropy are left out. None is given where a barrier is too low for the theory, or from a molecule that the method binds by under 3kT. They haven't been checked against measurements, and aren't rates of growth or etching.", "tables": [{"of": "From the gas over the saddle. It's for a free site and an ideal gas at 1 Torr, and holds while adsorbed molecules mostly desorb again. None is given where they would mostly fill the site.", "rates": [{"celsius": 300, "log10_per_second": {"r²SCAN+rVV10": -7.8, "HSE06-D3(BJ)": -7.2, "rev-vdW-DF2": -9.1, "RPBE": -14.2, "ωB97M-V on a cluster": -8.6}, "spread_in_decades": 1.9}, {"celsius": 400, "log10_per_second": {"r²SCAN+rVV10": -6.4, "HSE06-D3(BJ)": -5.9, "rev-vdW-DF2": -7.5, "RPBE": -11.9, "ωB97M-V on a cluster": -7.1}, "spread_in_decades": 1.6}, {"celsius": 500, "log10_per_second": {"r²SCAN+rVV10": -5.3, "HSE06-D3(BJ)": -4.9, "rev-vdW-DF2": -6.3, "RPBE": -10.1, "ωB97M-V on a cluster": -5.9}, "spread_in_decades": 1.4}]}, {"of": "From the adsorbed complex over the saddle. The molecule can desorb instead, so this doesn't rank gases by how readily they react.", "rates": [{"celsius": 300, "log10_per_second": {"r²SCAN+rVV10": -1.1, "HSE06-D3(BJ)": -1.6, "rev-vdW-DF2": -2.0, "RPBE": null, "ωB97M-V on a cluster": -2.6}, "spread_in_decades": 1.5}, {"celsius": 400, "log10_per_second": {"r²SCAN+rVV10": 0.8, "HSE06-D3(BJ)": 0.4, "rev-vdW-DF2": 0.1, "RPBE": null, "ωB97M-V on a cluster": -0.5}, "spread_in_decades": 1.3}, {"celsius": 500, "log10_per_second": {"r²SCAN+rVV10": 2.3, "HSE06-D3(BJ)": 1.9, "rev-vdW-DF2": 1.6, "RPBE": null, "ωB97M-V on a cluster": 1.1}, "spread_in_decades": 1.2}]}, {"of": "Backwards from the path's end over the saddle.", "rates": [{"celsius": 300, "log10_per_second": {"r²SCAN+rVV10": -10.8, "HSE06-D3(BJ)": -11.4, "rev-vdW-DF2": -9.0, "RPBE": -10.2, "ωB97M-V on a cluster": -12.4}, "spread_in_decades": 3.4}, {"celsius": 400, "log10_per_second": {"r²SCAN+rVV10": -7.5, "HSE06-D3(BJ)": -8.0, "rev-vdW-DF2": -5.9, "RPBE": -7.0, "ωB97M-V on a cluster": -8.9}, "spread_in_decades": 3.0}, {"celsius": 500, "log10_per_second": {"r²SCAN+rVV10": -5.0, "HSE06-D3(BJ)": -5.5, "rev-vdW-DF2": -3.7, "RPBE": -4.6, "ωB97M-V on a cluster": -6.2}, "spread_in_decades": 2.5}]}]}, "states": {"about": "All of these are r²SCAN+rVV10's, unless a key names another method. An atom's number is its place in the cell, and a bonded neighbour is any atom within about 1.3 times the sum of the covalent radii, which at a saddle can be a mere contact. Energies count from the surface before the step, with any arriving gas far away. An imaginary wavenumber is from DFT's curvature along a direction that the optimiser's model gave, so its size is a lower limit. Stiff vibrations are the harmonic ones above 1300 cm⁻¹, of the atoms around the reacting bonds alone. Bader's charges are left out where their basins were doubtful, and on a slab with covalent bonds between like atoms, where their signs can mislead. Löwdin's are on another scale, and are too positive by the electrons that their orbitals miss, as their mean shows. A slab's gap and edges are those of the whole thin slab at its k-points, surface states and underside included, so they aren't the material's own. Those points omit Γ, so they can overstate even the slab's gap, and serve only to compare states. Where a molecule has no bound empty level, its LUMO is a state of its box. The dipole is the whole cell's, and is positive where its positive end is on top.", "in_order": [{"state": "the surface before the step", "is": "a minimum", "bonded_neighbours_Å": {"Ge11": "Ge23 2.43, Ge27 2.44, Ge12 2.50", "Ge12": "Ge11 2.50, Ge28 2.52, Ge24 2.52"}, "loewdin_charges_e": {"Ge11": 0.21, "Ge12": -0.1, "mean of all atoms": 0.03}, "gap_eV": {"r²SCAN+rVV10": 1.12, "HSE06-D3(BJ)": 1.5}, "band_edges_from_the_vacuum_eV": {"r²SCAN+rVV10": {"highest_filled": -5.08, "lowest_empty": -3.97}, "HSE06-D3(BJ)": {"highest_filled": -5.24, "lowest_empty": -3.74}}, "dipole_e_Å": 0.15}, {"state": "the arriving gas", "is": "a molecule of SiCH₆", "lengths_Å": {"Si159–C160": 1.87}, "stiff_vibrations_per_cm": [1457, 1458, 2216, 2217, 2221, 3039, 3117, 3118], "bonded_neighbours_Å": {"Si159": "H166 1.48, H165 1.48, H164 1.48, C160 1.87", "C160": "H162 1.09, H163 1.09, H161 1.09, Si159 1.87"}, "loewdin_charges_e": {"Si159": 0.74, "C160": -0.77, "mean of all atoms": 0.04}, "homo_lumo_gap_eV": {"r²SCAN+rVV10": 8.06, "HSE06-D3(BJ)": 8.33}}, {"state": "the adsorbed complex", "is": "a minimum off the path, the lowest that was found with the gas whole, which may lie at another site", "energy_eV": -0.49, "lengths_Å": {"Si159–C160": 1.85, "H164–Ge11": 1.95, "Si159–Ge11": 3.26}, "stiff_vibrations_per_cm": [1435, 1439, 1883, 2227, 2242, 3027, 3104, 3116], "bonded_neighbours_Å": {"Ge11": "H164 1.95, Ge23 2.45, Ge27 2.46, Ge12 2.55", "Si159": "H166 1.48, H165 1.48, H164 1.54, C160 1.85", "C160": "H162 1.09, H161 1.09, H163 1.09, Si159 1.85", "H164": "Si159 1.54, Ge11 1.95"}, "loewdin_charges_e": {"Ge11": 0.2, "Si159": 0.82, "C160": -0.75, "H164": -0.1, "mean of all atoms": 0.03}, "gap_eV": {"r²SCAN+rVV10": 1.52, "HSE06-D3(BJ)": 1.91}, "dipole_e_Å": 0.44, "other_bonds_since_the_reactants": "Ge11–H164 formed"}, {"state": "the path's start", "is": "a minimum", "energy_eV": -0.46, "lengths_Å": {"Si159–Ge12": 4.17, "C160–Ge11": 4.2, "Si159–C160": 1.85}, "other_bonds_since_the_reactants": "Ge11–H164 formed"}, {"state": "the saddle", "is": "a saddle", "energy_eV": 1.0, "lengths_Å": {"Si159–Ge12": 2.59, "C160–Ge11": 2.37, "Si159–C160": 2.05}, "angles_deg": {"C160–Si159–Ge12": 116, "Si159–C160–Ge11": 76}, "imaginary_wavenumber_per_cm": 228, "stiff_vibrations_per_cm": [1409, 1437, 1945, 2021, 2114, 2924, 3064, 3142], "bonded_neighbours_Å": {"Ge11": "C160 2.37, Ge27 2.45, Ge23 2.45, Ge12 2.62, Si159 2.72", "Ge12": "Ge24 2.48, Ge28 2.48, Ge11 2.62, Si159 2.59", "Si159": "H166 1.50, H165 1.51, H164 1.51, C160 2.05, Ge12 2.59, Ge11 2.72", "C160": "H163 1.09, H161 1.09, H162 1.11, Si159 2.05, Ge11 2.37"}, "loewdin_charges_e": {"Ge11": 0.28, "Ge12": -0.07, "Si159": 0.64, "C160": -0.73, "mean of all atoms": 0.03}, "gap_eV": {"r²SCAN+rVV10": 1.67, "HSE06-D3(BJ)": 2.07}, "dipole_e_Å": 0.23}, {"state": "the path's end", "is": "a minimum", "energy_eV": -1.57, "lengths_Å": {"Si159–Ge12": 2.37, "C160–Ge11": 1.98, "Si159–C160": 4.09}, "stiff_vibrations_per_cm": [1448, 1452, 2198, 2209, 2213, 3041, 3132, 3132], "bonded_neighbours_Å": {"Ge11": "C160 1.98, Ge23 2.45, Ge27 2.45, Ge12 2.51", "Ge12": "Si159 2.37, Ge28 2.45, Ge24 2.45, Ge11 2.51", "Si159": "H166 1.49, H165 1.49, H164 1.49, Ge12 2.37", "C160": "H162 1.09, H161 1.09, H163 1.09, Ge11 1.98"}, "loewdin_charges_e": {"Ge11": 0.29, "Ge12": -0.04, "Si159": 0.42, "C160": -0.67, "mean of all atoms": 0.03}, "gap_eV": {"r²SCAN+rVV10": 1.77, "HSE06-D3(BJ)": 2.17}, "dipole_e_Å": 0.29}]}, "structures": {"about": "Positions in Å of the reacting groups and the atoms that hold them, with the vacuum along +z. The slab is periodic in its plane, so two bonded atoms may be printed a cell apart. The minima and saddles are r²SCAN+rVV10's.", "the path's start": "Ge11 9.04 7.99 15.06; Ge12 11.48 7.99 15.77; Ge23 8.10 5.96 14.05; Ge24 11.88 6.11 14.13; Ge27 8.11 10.04 14.06; Ge28 11.88 9.88 14.14; Si159 8.00 8.84 17.89; C160 6.36 9.71 17.80; H161 6.22 10.17 16.81; H162 5.54 9.03 17.98; H163 6.32 10.51 18.54; H164 8.08 7.84 16.72; H165 9.17 9.73 17.77; H166 8.13 7.95 19.07", "the saddle": "Ge11 8.94 8.00 15.12; Ge12 11.51 8.00 15.59; Ge23 8.11 5.96 14.06; Ge24 11.88 6.04 14.11; Ge27 8.11 10.05 14.06; Ge28 11.88 9.96 14.11; Si159 9.94 8.00 17.65; C160 7.93 8.01 17.26; H161 7.37 7.12 16.98; H162 7.93 7.98 18.37; H163 7.39 8.93 17.02; H164 10.02 6.51 17.40; H165 10.03 9.49 17.41; H166 10.17 7.99 19.14", "the path's end": "Ge11 8.74 8.00 15.37; Ge12 11.24 8.00 15.35; Ge23 8.12 6.01 14.07; Ge24 11.88 6.01 14.07; Ge27 8.12 9.99 14.07; Ge28 11.88 9.99 14.07; Si159 12.09 8.00 17.57; C160 8.02 8.00 17.21; H161 7.39 7.12 17.36; H162 8.83 7.98 17.94; H163 7.42 8.90 17.37; H164 11.62 6.80 18.30; H165 11.61 9.21 18.29; H166 13.58 8.00 17.55"}, "run_times": ["relaxations with the learned potential PET-MAD and D3(BJ) (158 atoms): 27 s on 8 vCPUs (Intel Xeon).", "search for the step's paths with the learned potential PET-MAD and D3(BJ) (166 atoms): 3,337 s on 16 vCPUs (Intel Xeon).", "r²SCAN+rVV10 relaxation in our DFT code, with the learned potential PET-MAD choosing the steps, 4 runs (158 to 166 atoms): 108 to 581 s each on 16 vCPUs (AMD EPYC, Intel Xeon).", "r²SCAN+rVV10 single point in our DFT code, with a search for lower electronic states, 7 runs (158 to 166 atoms): 267 to 1,174 s each on 16 vCPUs (AMD EPYC, Intel Xeon).", "r²SCAN+rVV10 relaxation of a molecule in our DFT code, with the learned potential PET-MAD choosing the steps (8 atoms): 19 s on 8 vCPUs (AMD EPYC).", "r²SCAN+rVV10 single point of a molecule in our DFT code, with a search for lower electronic states (8 atoms): 18 s on 8 vCPUs (AMD EPYC).", "r²SCAN+rVV10 search for saddles and their ends in our DFT code, with the learned potential PET-MAD choosing the steps (166 atoms): 2,275 s on 16 vCPUs (AMD EPYC).", "rev-vdW-DF2 single point of a molecule in our DFT code, with a search for lower electronic states (8 atoms): 14 s on 8 vCPUs (AMD EPYC).", "RPBE single point of a molecule in our DFT code, with a search for lower electronic states (8 atoms): 9 s on 8 vCPUs (AMD EPYC).", "HSE06-D3(BJ) single point of a molecule in our DFT code, with a search for lower electronic states (8 atoms): 14 s on 8 vCPUs (AMD EPYC).", "rev-vdW-DF2 single point in our DFT code, with a search for lower electronic states (158 atoms): 143 s on 16 vCPUs (AMD EPYC).", "RPBE single point in our DFT code, with a search for lower electronic states (158 atoms): 138 s on 16 vCPUs (AMD EPYC).", "HSE06-D3(BJ) single point in our DFT code, with a search for lower electronic states (158 atoms): 40 s on one H200.", "rev-vdW-DF2 single points on 3 structures in our DFT code, with a search for lower electronic states (166 atoms): 1,239 s on 16 vCPUs (AMD EPYC).", "RPBE single points on 3 structures in our DFT code, with a search for lower electronic states (166 atoms): 626 s on 16 vCPUs (AMD EPYC).", "HSE06-D3(BJ) single points on 3 structures in our DFT code, with a search for lower electronic states (166 atoms): 134 s on one H100.", "r²SCAN+rVV10 force constants by finite differences in our DFT code, 4 runs (158 to 166 atoms): 803 to 5,050 s each on 16 vCPUs (AMD EPYC, Intel Xeon, Intel Xeon 6975P-C).", "r²SCAN+rVV10 force constants by finite differences in our DFT code (8 atoms): 98 s on 8 vCPUs (AMD EPYC).", "single points of a molecule or a capped cluster in HSE06-D3(BJ), ωB97M-V, r²SCAN+rVV10, in a triple-zeta basis, in our DFT code, 2 runs (8 to 21 atoms): 5 to 26 s each on 8 vCPUs (AMD EPYC).", "single points of a molecule or a capped cluster in HSE06-D3(BJ), ωB97M-V, r²SCAN+rVV10, in a triple-zeta basis, in our DFT code, 3 runs (29 atoms): 38 to 113 s each on 16 vCPUs (AMD EPYC, Intel Xeon)."]}